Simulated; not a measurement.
{"formula": "KB21H18", "space_group": "C2", "property": "band gap under pressure", "method": {"name": "r²SCAN, from cells of slightly less and more volume with the shape and atoms relaxed, at 0 K", "program": "dft", "known_error": "In our tests of r²SCAN on nine mostly stiff crystals without moments, the gap's dE/d ln V was on average 1.0 eV from the measured one and its dE/dP 7 meV per GPa, though a soft crystal's error per GPa can be many times that."}, "notes": ["The remaining notes are on the crystal's structure and ground state.", "The gap in r²SCAN is typically 20 to 30% too narrow, by our tests."], "caution": "Some of these results are doubtful; see the notes after them.", "values": {"gap_slope_with_pressure_meV_per_GPa": -68.3, "gap_slope_with_log_volume_eV": 0.63, "least_direct_gap_slope_with_log_volume_eV": 0.58, "hydrostatic_bulk_modulus_GPa": 9.3}, "structure": {"cell": {"a": 12.555, "b": 7.132, "c": 16.903, "beta": 95.56}, "sites": [["K", "2a", 0, -0.03, 0], ["K", "2b", 0, 0.2034, 0.5], ["B", "4c", 0.0197, 0.7564, 0.7096], ["B", "4c", 0.0359, 0.7834, 0.6093], ["B", "4c", 0.0477, 0.5541, 0.6532], ["B", "4c", 0.0717, 0.6978, 0.8393], ["B", "4c", 0.0984, 0.9474, 0.6796], ["B", "4c", 0.1187, 0.5752, 0.75], ["B", "4c", 0.1231, 0.465, 0.8456], ["B", "4c", 0.1332, 0.6286, 0.5805], ["B", "4c", 0.1513, 0.8218, 0.7663], ["B", "4c", 0.1606, 0.6372, 0.9205], ["B", "4c", 0.1632, 0.0997, 0.1755], ["B", "4c", 0.164, 0.8659, 0.5963], ["B", "4c", 0.1764, 0.8574, 0.8714], ["B", "4c", 0.1863, 0.494, 0.6608], ["B", "4c", 0.2087, 0.3362, 0.1821], ["B", "4c", 0.2104, 0.218, 0.0921], ["B", "4c", 0.2363, 0.4323, 0.791], ["B", "4c", 0.2382, 0.8984, 0.6876], ["B", "4c", 0.2402, 0.1916, 0.3678], ["B", "4c", 0.2425, 0.9818, 0.108], ["B", "4c", 0.2478, 0.1609, 0.2632], ["H", "4c", 0.0192, 0.4369, 0.3597], ["H", "4c", 0.018, 0.7298, 0.15], ["H", "4c", 0.0425, 0.8267, 0.4316], ["H", "4c", 0.0656, 0.7806, 0.2692], ["H", "4c", 0.067, 0.1039, 0.6845], ["H", "4c", 0.0658, 0.3371, 0.8565], ["H", "4c", 0.071, 0.0657, 0.1788], ["H", "4c", 0.1246, 0.629, 0.983], ["H", "4c", 0.1292, 0.5558, 0.5168], ["H", "4c", 0.1576, 0.005, 0.9], ["H", "4c", 0.1495, 0.2735, 0.0388], ["H", "4c", 0.1489, 0.4618, 0.1866], ["H", "4c", 0.1575, 0.1683, 0.3954], ["H", "4c", 0.1835, 0.9703, 0.5445], ["H", "4c", 0.2057, 0.8576, 0.0672], ["H", "4c", 0.1979, 0.5192, 0.3059], ["H", "4c", 0.2153, 0.3404, 0.6489], ["H", "4c", 0.2415, 0.7826, 0.2313]], "relaxed_in": "r²SCAN", "starting_structure": "a measured one from the Crystallography Open Database"}, "ground_state": {"method": "r²SCAN", "program": "dft", "energy_above_hull_meV_per_atom": 0, "band_gap_eV": 4.67, "magnetic_order": "none"}, "notes_on_the_results": {"notes": ["With 2% less and more volume (steps of 0.02 in ln V), and the shape and atoms relaxed, the pressure changes by +0.21 and −0.17 GPa, which is a bulk modulus of 9.3 GPa. Each 1% of volume changes a by 0.36%, b by 0.40% and c by 0.28%, and the angles too.", "The r²SCAN gap changes by −13 meV when squeezed and by +13 meV when stretched, so dE/d ln V is 0.63 eV and dE/dP is −68.3 meV per GPa.", "The least direct gap changes by −12 meV when squeezed and by +12 meV when stretched, so its dE/d ln V is 0.58 eV and its dE/dP is −62.1 meV per GPa.", "A slope of under 1 eV in the volume is within the method's error, so even its sign is unsure."]}, "run_times": {"this_property": ["r²SCAN relaxation in a fixed cell, 9 runs (80 atoms, 64 k-points): from 40 s (1 step) to 2.0 min (6 steps) on 16 vCPUs (AMD EPYC), summing to 11 min.", "r²SCAN single point with band energies, 3 runs (80 atoms, bands at 33 k-points): from 32 s (16 k-points) to 34 s (15 k-points) on 16 vCPUs (AMD EPYC), summing to 99 s.", "Together these used 3.3 vCPU-hours."]}}